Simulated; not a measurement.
{"formula": "Y3Mn2C6", "space_group": "P6_3/m", "property": "relaxed structure and formation energy", "method": {"name": "r²SCAN", "program": "dft", "known_error": "On magnetic metals in our tests, it missed measured formation enthalpies by 0.08 eV per atom and volumes by 2% on average. Its competing phases and elements may have used any of our builds. Put on one zero, their energies agreed within 0.13 meV per atom in nine of ten, but about one magnetic run in fifty ended in another state."}, "notes": ["A learned potential took the relaxation's first steps, and DFT finished it. No distortion of lower symmetry was looked for, except any that an order of spins or orbitals brings, so the crystal may be unstable against one.", "The hull is built from a list of measured and predicted phases of these elements, in the same method. Most of those were relaxed by a learned potential and then loosely by DFT, which in a few left the potential's cell as it was.", "In our tests the cohesive energies of 22 transition metals missed by 0.4 eV per atom on average, and a compound carries its elements' errors in proportion.", "The states at the Fermi level are averaged over about 0.1 eV.", "A label such as Mn1 counts that element's sites, in the structure's order.", "The formation energy is relative to hcp Y (ferromagnetic in r²SCAN, unlike the real metal; the moments lower that metal by about 40 meV per Y atom), antiferromagnetic δ-Mn (lower in r²SCAN than its usual form) and graphite.", "Our list of phases has no other structure of this formula, so none was compared.", "r²SCAN can give a metal moments that are too large, or that the real one lacks, and can choose the wrong order."], "structure": {"cell": {"a": 8.104, "c": 4.984}, "sites": [["Y", "6h", 0.3794, 0.0637, 0.25], ["Mn", "2b", 0, 0, 0], ["Mn", "2c", "1/3", "2/3", 0.25], ["C", "6h", 0.0341, 0.8056, 0.25], ["C", "6h", 0.1359, 0.7139, 0.25]], "relaxed_in": "r²SCAN", "before_relaxation": {"source": "a guess, made by putting other elements into another crystal's structure, and relaxing or resizing it with learned potentials", "space_group": "P6_3/m", "cell": {"a": 8.092, "c": 4.982}, "sites": [["Y", "6h", 0.3767, 0.06, 0.25], ["Mn", "2b", 0, 0, 0], ["Mn", "2c", "1/3", "2/3", 0.25], ["C", "6h", 0.0322, 0.8045, 0.25], ["C", "6h", 0.1332, 0.7105, 0.25]]}}, "values": {"formation_energy_eV_per_atom": -0.359, "energy_above_hull_meV_per_atom": 15, "cohesive_energy_eV_per_atom": 6.22, "band_gap_eV": 0.0, "states_at_fermi_level_per_eV_per_atom": 0.19, "unenhanced_sommerfeld_coefficient_mJ_per_K2_per_mol_of_atoms": 0.46, "density_g_per_cm3": 5.26, "volume_Å3_per_atom": 12.89, "magnetic_order": "ferromagnetic", "kind_of_order_is_decided_in_this_method": true, "net_moment_μB_per_formula_unit": 2.92, "dimensions_of_bonding": 3, "is_polar": false, "nearest_neighbours_Å": {"C–C": 1.36, "Mn–C": 1.82, "Y–C": 2.46}, "neighbours": {"Y": "8 C at 2.46 to 2.79 Å, 5 Mn (1 at 3.05, 2 at 3.11 and 2 at 3.36 Å) and 2 Y at 3.62 Å [1 more C at 3.35 Å]", "Mn1": "6 C at 2.13 Å, 2 Mn at 2.49 Å and 6 Y at 3.11 Å [MnC₆ octahedron]", "Mn2": "3 C at 1.82 Å and 9 Y (3 at 3.05 and 6 at 3.36 Å)", "C1": "1 C at 1.36 Å, 2 Mn at 2.13 Å and 4 Y (1 at 2.46, 1 at 2.52 and 2 at 2.73 Å)", "C2": "1 C at 1.36 Å, 1 Mn at 1.82 Å (C–C–Mn 162°) and 4 Y (1 at 2.52, 2 at 2.54 and 1 at 2.79 Å)"}, "lowest_mixture_of_other_formulas": [{"formula": "YMnC2", "space_group": "Amm2", "share_of_atoms": 0.727, "formation_energy_eV_per_atom": -0.359, "structure_is_by_analogy": true}, {"formula": "Y4C7", "space_group": "P2_1/c", "share_of_atoms": 0.25, "formation_energy_eV_per_atom": -0.451, "structure_is_from": "the Materials Project"}, {"formula": "C", "share_of_atoms": 0.023}], "energy_above_that_mixture_meV_per_atom": 15}, "notes_on_the_results": {"notes": ["Through its 8 C, Y shares faces with 4 Y and 2 Mn, edges with 4 Y and 1 Mn, and corners with 4 Y and 4 Mn. Through its 6 C, Mn1 shares faces with 6 Y and 2 Mn, and corners with 6 Y. Through its 3 C, Mn2 shares edges with 3 Y, and corners with 6 Y.", "The relaxed crystal is itself among the listed phases, one built by analogy with a form of Tb₃Mn₂C₆."]}, "run_times": {"relaxation_and_ground_state": ["The learned potential PET-OMat, first guess at the structure, which DFT may not use (22 atoms): 12 s on 4 vCPUs (AMD EPYC).", "r²SCAN single point, 2 runs (22 atoms): 14 s (200 k-points, light settings) and 18 s (45 k-points, spin-polarised) on 4 vCPUs (AMD EPYC).", "r²SCAN single point, 20 runs (spin-polarised): from 12 s (22 atoms, 200 k-points, light settings) to 3.9 min (88 atoms, 80 k-points) on 16 vCPUs (AMD EPYC), summing to 20 min.", "r²SCAN relaxation, 5 runs (spin-polarised): from 23 s (22 atoms, 200 k-points, 6 steps) to 3.7 min (88 atoms, 48 k-points, 6 steps) on 16 vCPUs (AMD EPYC), summing to 7.3 min.", "r²SCAN single point, 3 runs (22 atoms, 200 k-points, spin-polarised, light settings): 61 s to 3.1 min each on 16 vCPUs (AMD EPYC), summing to 6.5 min.", "r²SCAN single point with band energies (22 atoms, 360 k-points, bands at 108 k-points, spin-polarised): 36 s on 16 vCPUs (AMD EPYC).", "Together these used 9.3 vCPU-hours."]}}